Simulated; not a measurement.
{"guest": "Ga", "face": "CoAl(110)", "about": "Ga in place of Al, from the face inwards. That bears on whether it gathers at the face of a growing film of CoAl, or is buried in it. The face was cut from the crystal with a = 2.84 Å, with Al and Co outermost. It's the face that NiAl and RhAl have lowest in rev-vdW-DF2, and its surface energy is 5% above that of CoAl's own lowest, (210), at the middle of the film's range of chemical potentials. In r²SCAN+rVV10 a thinner clean slab has a lower magnetic state, which isn't used.", "method": "Plane-wave PAW DFT in VASP 6.6.1, with its usual datasets at 450 eV. rev-vdW-DF2 made the structures, from the proposals of the learned potential PET-MAD. RPBE, BEEF-vdW and r²SCAN+rVV10 are single points on those, with all lengths scaled to each one's own lattice. The face is an ideal one, in a small cell with no other defect, and energies are electronic unless they say otherwise. The slab is Al36Co36, 10.1 Å thick with its lowest 24 atoms held, in a cell of 0.68 nm² by 23.5 Å. Its k-mesh is 3×3 for structures and 4×4 shifted for energies, which are extrapolated from a Gaussian smearing of 0.2 eV, and have a dipole correction. The slab's runs have no spin, and each state was tested for a magnet from one start in rev-vdW-DF2. Against rev-vdW-DF2's, lengths are +1.3% in RPBE, +0.7% in BEEF-vdW, -0.7% in r²SCAN+rVV10. The guest is counted from GaH3 less 3/2 H2, in the gas, and the atom that it replaces from solid Al, which needn't be in equilibrium with this compound.", "search": "One Al atom was replaced in each of 3 of its planes. At each site, PET-MAD relaxed 32 starts up to 1.5 Å off the site, and DFT the lowest one or two that stayed within 2.4 Å of it and left the other atoms on theirs. Any structure in which whole planes of the film had slid was set aside, even if lower, since these values are for the unfaulted film. The guest may be lower between the atoms, on top of the face, or where a neighbour has filled the site, none of which is sought here, and nor is any barrier.", "known_errors": ["Our check against measurements, mostly quoted ones, had only lone atoms in pure metals, with no halogen and only two on a lattice site. It added the interstitials' zero-point energies. For the deepest H's energy against the enthalpy of solution in the bulk, in 14 cases (H), rev-vdW-DF2 was off by a mean 0.11 eV (24% of their mean size), and by 21% in the changes between them, which met our mark. The first figure is 42% in RPBE, 52% in BEEF-vdW and 23% in r²SCAN+rVV10. For the face's state against the deepest, beside the enthalpy of segregation, in 15 cases (C, S, Si and H), rev-vdW-DF2 was off by a mean 0.29 eV (23% of their mean size), and by 56% in the changes between them, which missed our mark. The first figure is 25% in RPBE, 25% in BEEF-vdW and 30% in r²SCAN+rVV10. Those on a lattice site were off by 0.70 eV (50%) and 0.75 eV (79%), against measurements that we had marked beforehand as weak.", "In random samples, the differences between a case's states and tops moved by a mean 0.01 eV (1% of their mean size) and at most 0.10 eV, in 174 cases, with two more k-points each way in rev-vdW-DF2. Lone atoms' formation energies then moved by a mean 0.01 eV (1% of their mean size) and at most 0.14 eV, in 171 cases. The Bader charges' grid wasn't tested.", "Our DFT code, a second code with its own datasets, differed on the energies between states and tops by a mean 0.02 eV (1% of their mean size) and at most 0.14 eV, in 122 cases, and in r²SCAN+rVV10 by a mean 0.02 eV (1% of their mean size) and at most 0.15 eV, in 122 cases. It didn't repeat the formation energies.", "On lattice sites, a larger slab moved those differences in rev-vdW-DF2 by a mean 0.11 eV (13% of their mean size) and at most 0.53 eV, in 18 cases, and the formation energies by a mean 0.09 eV (5% of their mean size) and at most 0.59 eV, in 20 cases.", "Between the atoms, a larger slab moved those differences in rev-vdW-DF2 by a mean 0.08 eV (4% of their mean size) and at most 0.37 eV, in 9 cases, and the formation energies by a mean 0.05 eV (4% of their mean size) and at most 0.20 eV, in 9 cases.", "With three times the starts, on the same potential, 1 of 119 states and 1 of 15 tops were new or over 0.05 eV lower."], "sites": [{"site_under_the_outermost_atoms_Å": 0.0, "the_guest_lies": "in the site", "formation_energy_eV": {"rev-vdW-DF2": -1.32, "RPBE": -1.01, "BEEF-vdW": -1.21, "r²SCAN+rVV10": -1.37, "range": "0.36 eV, 29% of their mean size", "signs": "agree"}, "energy_over_that_at_4.1_Å_eV": {"rev-vdW-DF2": -0.47, "RPBE": -0.53, "BEEF-vdW": -0.55, "r²SCAN+rVV10": -0.49, "range": "0.08 eV, 16% of their mean size", "signs": "agree"}, "in_rev-vdW-DF2": {"move_off_the_site_Å": 0.1, "height_over_the_clean_face's_outermost_atoms_Å": 0.1, "nearest_neighbours_Å": {"Co": [2.46, 2.46, 2.46, 2.46, 2.65, 2.65], "Al": [2.84, 2.84]}, "bader_charge_e": 0.1, "largest_move_of_a_film_atom_Å": 0.02, "it_and_its_neighbours_Å": "Ga 0.00 0.00 0.10; Co -2.35 0.66 -0.20; Co 2.35 -0.66 -0.20; Co 1.42 1.99 -0.20; Co -1.42 -1.99 -0.20; Co -0.47 1.33 -2.14; Co 0.47 -1.33 -2.14; Al 0.95 -2.68 -0.01; Al -0.95 2.68 -0.01"}}, {"site_under_the_outermost_atoms_Å": 2.1, "the_guest_lies": "in the site", "formation_energy_eV": {"rev-vdW-DF2": -0.91, "RPBE": -0.52, "BEEF-vdW": -0.7, "r²SCAN+rVV10": -0.93, "range": "0.41 eV, 54% of their mean size", "signs": "agree"}, "energy_over_that_at_4.1_Å_eV": {"rev-vdW-DF2": -0.06, "RPBE": -0.04, "BEEF-vdW": -0.05, "r²SCAN+rVV10": -0.05, "range": "0.02 eV, of values near zero", "signs": "agree"}, "in_rev-vdW-DF2": {"move_off_the_site_Å": 0.01, "height_over_the_clean_face's_outermost_atoms_Å": -2.13, "nearest_neighbours_Å": {"Co": [2.38, 2.38, 2.45, 2.45, 2.46, 2.46, 2.46, 2.46], "Al": [2.84, 2.84, 2.85, 2.85]}, "bader_charge_e": 0.19, "largest_move_of_a_film_atom_Å": 0.03, "it_and_its_neighbours_Å": "Ga 0.00 0.00 -2.13; Co -0.47 1.33 -0.21; Co 0.47 -1.33 -0.21; Co -2.36 0.67 -2.14; Co 2.36 -0.67 -2.14; Co 1.42 2.00 -2.14; Co -1.42 -2.00 -2.14; Co 0.47 -1.34 -4.14; Co -0.47 1.34 -4.14; Al -1.90 -0.67 -4.13; Al 1.90 0.67 -4.13; Al 0.95 -2.69 -2.12; Al -0.95 2.69 -2.12"}}, {"site_under_the_outermost_atoms_Å": 4.1, "the_guest_lies": "in the site", "formation_energy_eV": {"rev-vdW-DF2": -0.85, "RPBE": -0.48, "BEEF-vdW": -0.66, "r²SCAN+rVV10": -0.88, "range": "0.40 eV, 56% of their mean size", "signs": "agree"}, "in_rev-vdW-DF2": {"move_off_the_site_Å": 0.0, "height_over_the_clean_face's_outermost_atoms_Å": -4.12, "nearest_neighbours_Å": {"Co": [2.44, 2.44, 2.46, 2.46, 2.46, 2.46, 2.46, 2.46], "Al": [2.85, 2.85, 2.85, 2.85, 2.86, 2.86]}, "bader_charge_e": 0.17, "largest_move_of_a_film_atom_Å": 0.02, "it_and_its_neighbours_Å": "Ga 0.00 0.00 -4.12; Co -0.47 1.34 -2.14; Co 0.47 -1.34 -2.14; Co -2.36 0.67 -4.14; Co 2.36 -0.67 -4.14; Co -1.42 -2.01 -4.14; Co 1.42 2.01 -4.14; Co 0.47 -1.34 -6.14; Co -0.47 1.34 -6.14; Al -0.95 2.68 -4.12; Al 0.95 -2.68 -4.12; Al 1.90 0.67 -2.11; Al -1.90 -0.67 -2.11; Al 1.90 0.67 -6.15; Al -1.90 -0.67 -6.15"}}], "doubts": ["Some of these results are doubtful; see the notes after them."], "notes_on_the_results": {"doubts": ["The state at 2.1 Å may be a magnet, as its test with spin gave no usable energy."]}, "run_times": ["rev-vdW-DF2 single points on a crystal at several volumes in VASP, 2 runs (1 to 2 atoms): 338 to 364 s each on 16 vCPUs (AMD EPYC).", "RPBE single points on a crystal at several volumes in VASP, 2 runs (1 to 2 atoms): 19 to 24 s each on 16 vCPUs (AMD EPYC).", "BEEF-vdW single points on a crystal at several volumes in VASP, 2 runs (1 to 2 atoms): 347 to 388 s each on 16 vCPUs (AMD EPYC).", "r²SCAN+rVV10 single points on a crystal at several volumes in VASP, 2 runs (1 to 2 atoms): 83 to 100 s each on 16 vCPUs (AMD EPYC).", "a search with the learned potential PET-MAD, 4 runs (72 atoms): 29 to 66 s each on 16 vCPUs (AMD EPYC, Intel Xeon).", "rev-vdW-DF2 relaxation of a slab in VASP, with the learned potential PET-MAD choosing the steps, 5 runs (72 atoms): 583 to 762 s each on 16 vCPUs (AMD EPYC, Intel Xeon).", "rev-vdW-DF2 single point on a slab in VASP, with Bader's charges by critic2, 4 runs (72 atoms): 579 to 817 s each on 16 vCPUs (AMD EPYC, Intel Xeon).", "RPBE, BEEF-vdW and r²SCAN+rVV10 single points on a slab in VASP, 4 runs (72 atoms): 2,419 to 3,381 s each on 16 vCPUs (AMD EPYC, Intel Xeon).", "rev-vdW-DF2 test for spin in VASP, 4 runs (72 atoms): 4,205 to 7,157 s each on 16 vCPUs (AMD EPYC, Intel Xeon).", "rev-vdW-DF2 relaxation of a molecule, and its single points in four functionals, in VASP, 2 runs (2 to 4 atoms): 132 to 321 s each on 16 vCPUs (AMD EPYC)."]}